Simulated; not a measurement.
{"formula": "Cs2AcPuO6", "space_group": "Fm-3m", "property": "relaxed structure and formation energy", "method": {"name": "r²SCAN", "program": "dft", "known_error": "On compounds of Pa to Cm in our tests, with or without rVV10, it missed over 50 measured formation enthalpies by 0.07 to 0.08 eV per atom and 147 volumes by 2.2% on average."}, "notes": ["A learned potential took the relaxation's first steps, and DFT finished it. No distortion of lower symmetry was looked for, except any that an order of spins or orbitals brings, so the crystal may be unstable against one.", "The values with spin–orbit coupling rest on a further run, with no atom moved and the spins started along c. All the others leave it out. With Pa to Cm we haven't tested the coupling's effect on the formation energy against measurement, and it can differ much between functionals and between programs.", "The hull is built from a list of measured and predicted phases of these elements, in the same method. Most of those were relaxed by a learned potential and then loosely by DFT, which in a few left the potential's cell as it was.", "In our tests the cohesive energies of Th to Cm missed by up to 1 eV per atom.", "The density takes Pu's mass number as 244.", "The formation energy is relative to bcc Cs, fcc Ac, distorted δ-Pu (not its usual form, antiferromagnetic in r²SCAN, unlike the real metal) and O₂ molecules.", "Our list of phases has no other structure of this formula, so none was compared.", "A partly filled 5f shell has several states in r²SCAN, and a calculation can end in one that is up to 0.1 eV per atom above the lowest, with another gap and another ranking of the magnetic orders.", "The moments on plutonium are the spins alone, without the orbital moment, which opposes the spin and is usually as large or larger. The real moments on plutonium, and their order, may be quite different, or they may vanish.", "Actinium and plutonium have no stable isotopes, so this crystal is radioactive.", "Its gap is called direct or indirect in the zone of the magnetic cell, which is twice as large as the crystal's primitive cell and folds its bands. r²SCAN puts the filled 5f levels of plutonium too high and the empty ones too low, so the real gap may be much wider than r²SCAN's, as it was by 1.5 to 2 eV in our tests of three dioxides.", "With spin–orbit coupling a gap in r²SCAN is usually too narrow, so it needn't be nearer the real one than the gap without.", "r²SCAN can choose the wrong magnetic order, or give one to a crystal that really has none."], "values": {"formation_energy_eV_per_atom": -2.665, "energy_above_hull_meV_per_atom": 0, "cohesive_energy_eV_per_atom": 5.18, "band_gap_eV": 1.95, "gap_is_direct": false, "least_direct_gap_eV": 1.96, "density_g_per_cm3": 7.44, "volume_Å3_per_atom": 18.6, "magnetic_order": "antiferromagnetic", "kind_of_order_is_decided_in_this_method": true, "net_moment_μB_per_formula_unit": 0.0, "formation_energy_with_spin_orbit_eV_per_atom": -2.727, "band_gap_with_spin_orbit_eV": 1.3, "dimensions_of_bonding": 3, "is_polar": false, "nearest_neighbours_Å": {"Pu–O": 2.02, "Ac–O": 2.51, "Cs–O": 3.21}, "neighbours": {"Cs": "12 O at 3.21 Å [CsO₁₂ cuboctahedron]", "Ac": "6 O at 2.51 Å [AcO₆ octahedron]", "Pu": "6 O at 2.02 Å [PuO₆ octahedron]", "O": "1 Pu at 2.02 Å, 1 Ac at 2.51 Å and 4 Cs at 3.21 Å"}, "shortest_distances_of_other_pairs_Å": {"Cs–Ac": 3.92, "Cs–Pu": 3.92}, "lowest_mixture_of_other_formulas": [{"formula": "Cs2PuO4", "space_group": "I4/mmm", "share_of_atoms": 0.7, "formation_energy_eV_per_atom": -2.454, "structure_is_from": "the Materials Project"}, {"formula": "Ac2O2(O2)", "space_group": "C2/m", "share_of_atoms": 0.3, "formation_energy_eV_per_atom": -3.087, "structure_is_by_analogy": true}], "energy_above_that_mixture_meV_per_atom": -21}, "structure": {"cell": {"a": 9.061}, "sites": [["Cs", "8c", 0.25, 0.25, 0.25], ["Ac", "4a", 0, 0, 0], ["Pu", "4b", 0.5, 0.5, 0.5], ["O", "24e", 0.2773, 0, 0]], "relaxed_in": "r²SCAN", "before_relaxation": {"source": "a calculated one from the Alexandria database", "space_group": "Fm-3m", "cell": {"a": 9.13}, "sites": [["Cs", "8c", 0.25, 0.25, 0.25], ["Ac", "4a", 0, 0, 0], ["Pu", "4b", 0.5, 0.5, 0.5], ["O", "24e", 0.2766, 0, 0]]}}, "notes_on_the_results": {"notes": ["Through its 6 O, Ac shares corners with 6 Pu. Through its 6 O, Pu shares corners with 6 Ac. That count leaves out Cs.", "The relaxed crystal is itself among the listed phases, one from Alexandria."]}, "run_times": {"relaxation_and_ground_state": ["The learned potential PET-OMat, first guess at the structure, which DFT may not use (10 atoms): 8 s on 4 vCPUs (AMD EPYC).", "r²SCAN single point, 7 runs: from 3 s (10 atoms, 4×4×4 k-mesh, light settings) to 26 s (10 atoms, 6×6×6 k-mesh, spin-polarised) on 4 vCPUs, summing to 1.7 min.", "r²SCAN single point, 3 runs (20 atoms, spin-polarised): from 16 s (32 k-points, light settings) to 19 s (108 k-points) on 16 vCPUs (AMD EPYC), summing to 54 s.", "r²SCAN relaxation (10 atoms, 4×4×4 k-mesh, spin-polarised, 4 steps): 28 s on 4 vCPUs (AMD EPYC).", "r²SCAN single point with band energies, 2 runs (20 atoms, 108 k-points, spin-polarised): 24 s (bands at 19 k-points) and 28 s (bands at 39 k-points) on 16 vCPUs (AMD EPYC).", "r²SCAN single point with band energies (20 atoms, 25 k-points, bands at 8 k-points, spin-polarised): 24 s on 4 vCPUs (AMD EPYC).", "r²SCAN+SOC single point with band energies, 2 runs (20 atoms, 25 k-points): 1.9 min (bands at 8 k-points) and 9.7 min (with a search for the band edges over many further k-points) on 16 vCPUs.", "Together these used 3.7 vCPU-hours."]}}